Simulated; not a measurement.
{"material": "amorphous In₆₈Al₂₀Si₆Sn₆ oxide", "nominal_atomic_percent": {"Al": 7.81, "In": 26.56, "O": 60.94, "Si": 2.34, "Sn": 2.34}, "how_its_cells_were_made": "The learned potential PET-MAD-S 1.6 cooled 6 melts of about 99 atoms (starting temperature 3200 to 3500 K) at 69 to 78 K/ps, with its pressure corrected to DFT's, to 45% of their starting temperature, and then to 300 K in a few ps. VASP, in r²SCAN+rVV10 without spin, then relaxed each glass's atoms and volume at 0 K. Springs kept the hot anions from pairing. So fast a quench leaves more disorder than a real glass has, and the composition may really crystallise or unmix.", "cell": "Number 2 of 6. One cell's values scatter about the glass's.", "atoms_in_the_cell": {"Al": 8, "In": 26, "O": 61, "Si": 2, "Sn": 3}, "structure": {"method": "A learned potential's quench, last relaxed in r²SCAN+rVV10 by our DFT code.", "cubic_cell_side_angstrom": 10.918, "positions_angstrom": {"Al": [[3.4, 3.49, 5.44], [2.83, 10.52, 8.39], [0.25, 1.28, 8.8], [4.42, 7.94, 7.41], [7.08, 8.37, 8.88], [4.18, 4.7, 8.36], [9.02, 9.04, 0.39], [10.59, 6.18, 1.36]], "In": [[0.74, 5.75, 4.09], [8.54, 5.11, 3.95], [6.74, 6.73, 0.97], [10.07, 3.7, 6.63], [0.66, 9.04, 3.1], [4.16, 8.31, 10.62], [3.48, 1.31, 3.35], [10.05, 3.28, 0.92], [8.46, 8.2, 3.56], [6.81, 3.92, 10.5], [9.14, 0.6, 6.71], [5.38, 1.94, 7.75], [1.04, 0.65, 0.82], [0.95, 8.63, 10.18], [1.37, 4.06, 9.47], [2.99, 6.74, 2.01], [5.78, 9.65, 2.16], [7.06, 5.45, 7.32], [10.01, 8.02, 6.59], [5.03, 0.66, 10.54], [5.61, 4.91, 3.37], [9.53, 6.27, 9.33], [6.87, 1.78, 1.99], [1.26, 0.62, 5.58], [3.79, 3.7, 1.01], [6.85, 2.48, 4.93]], "O": [[8.06, 7.22, 8.0], [7.79, 8.52, 1.54], [8.19, 9.39, 9.74], [2.35, 2.22, 4.87], [4.79, 3.09, 4.4], [2.75, 7.44, 6.68], [9.73, 10.04, 3.11], [8.36, 2.46, 6.37], [10.85, 5.06, 10.62], [6.59, 0.99, 9.14], [10.3, 1.06, 4.84], [8.86, 6.98, 5.19], [2.78, 10.48, 6.63], [0.46, 6.19, 6.27], [6.75, 9.29, 4.0], [6.03, 0.82, 6.08], [0.56, 9.07, 5.35], [6.91, 0.06, 0.77], [10.38, 7.27, 2.9], [3.64, 4.89, 2.75], [4.62, 8.67, 5.67], [3.86, 0.94, 8.83], [2.31, 10.46, 3.9], [10.13, 7.62, 0.26], [1.3, 9.56, 1.19], [3.4, 4.07, 9.93], [10.31, 4.24, 4.66], [8.99, 4.75, 7.99], [8.23, 2.45, 0.29], [7.18, 3.52, 3.08], [8.09, 1.12, 3.56], [9.38, 1.25, 8.78], [2.66, 1.93, 1.53], [4.01, 3.4, 7.08], [7.1, 6.38, 3.06], [5.35, 0.63, 3.03], [8.37, 9.67, 6.35], [3.49, 8.89, 8.71], [9.5, 4.92, 2.01], [0.48, 2.24, 10.45], [4.22, 10.11, 0.71], [9.84, 10.61, 0.28], [0.2, 0.31, 7.29], [7.97, 5.63, 10.57], [5.94, 3.96, 8.61], [5.59, 4.98, 0.96], [2.38, 5.33, 8.07], [2.42, 7.26, 0.0], [0.63, 2.88, 7.9], [4.97, 6.25, 7.74], [5.42, 2.45, 0.55], [2.2, 7.59, 3.77], [10.48, 1.58, 2.22], [4.86, 7.72, 1.77], [6.04, 7.7, 10.1], [1.42, 10.77, 9.51], [1.21, 5.58, 2.04], [6.87, 4.7, 5.4], [5.94, 8.98, 7.69], [10.83, 7.8, 8.54], [2.54, 5.05, 5.41]], "Si": [[9.65, 0.75, 3.39], [2.01, 6.0, 6.66]], "Sn": [[8.25, 0.56, 10.2], [2.64, 8.93, 5.29], [6.36, 9.77, 5.87]]}}, "density": {"method": "The volume that VASP's r²SCAN+rVV10 gave after the learned potential's quench.", "known_error": "It was 4% from the measured density (root mean square) in 45 oxide glasses and dense films.", "g_per_cm3": 5.86}, "thermal_conductivity": {"method": "Calculated by the harmonic theory of Allen and Feldman, in r²SCAN+rVV10 without spin, by our plane-wave PAW DFT code. That relaxed the cell's atoms again at its volume, to 0.003 eV/Å, and found its force constants by perturbation theory, at 500 eV and Γ. They were interpolated to 4×4×4 wavevectors, with the long-ranged forces of the Born charges. A mode's diffusivity sums its couplings to the others by the heat flux, and we gave that sum's delta function a Gaussian's standard deviation of 1.2 meV, which is four spacings of the lower half of the modes. The modes have Bose–Einstein statistics, and the structure is frozen at every temperature. Anharmonicity, the long free paths of sound waves, any electrons' heat and a film's interfaces are left out.", "known_error": "It usually reads low, and it failed its check on films. For about 55 bulk oxide glasses at room temperature, it gave a median 0.8 of the measured value, and 0.65 to 1.1 for eight in ten. About a quarter of those were measured as diffusivities, which we multiplied by our own heat capacities. For 19 oxide and nitride films the median was 0.8 too, but that range was 0.5 to 1.6, and it predicted the changes between one laboratory's films no better than assuming none. In–Zn and In–Ga–Zn oxides read 0.45 to 0.75, and no oxide of Hf or Zr could be checked. Other temperatures are nearly unchecked, and the cold values can be much lower still, as Si₃N₄'s was at 100 K.", "at_300_k_w_per_m_k": 0.705, "along_x_y_and_z_at_300_k_w_per_m_k": [0.711, 0.707, 0.696], "by_temperature_w_per_m_k": {"100 K": 0.379, "150 K": 0.507, "200 K": 0.597, "250 K": 0.661, "300 K": 0.705, "400 K": 0.759, "500 K": 0.789, "600 K": 0.806}}, "dielectric_response": {"method": "Perturbation theory in r²SCAN+rVV10 by our DFT code, on a shifted 2×2×2 mesh, with the ions' part from the harmonic modes at Γ. One soft mode can dominate that part in a cell.", "known_error": "These weren't themselves checked against measurements. In 356 oxide cells both constants were a median 2% above those of a method in VASP, whose static constant erred by about 25% against measured oxides. That one was 1.6 to 1.8 times too high for five of nine films with much La or Zr, and only 0.4 to 0.6 of the four highest measured constants, those of Nb₂O₅, SrTa₂O₆, LaLuO₃ and a bismuth borate.", "electronic_dielectric_constant": 3.92, "static_dielectric_constant": 11.3, "mean_born_charges_e": {"Al": 2.87, "In": 3.19, "O": -2.04, "Si": 3.29, "Sn": 3.96}}, "run_times": ["r²SCAN+rVV10 relaxation, perturbation theory with a field and Allen–Feldman sums in our DFT code (100 atoms): 679 s on 16 vCPUs (AMD EPYC)."]}